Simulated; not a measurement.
{"material": "amorphous Ni₇₀Si₃₀", "nominal_atomic_percent": {"Ni": 70.0, "Si": 30.0}, "how_its_cells_were_made": "The learned potential PET-MAD-S 1.6 cooled 6 melts of about 100 atoms (starting temperature 1700 to 2000 K) at 19 to 60 K/ps, with its pressure corrected to DFT's, to 45% of their starting temperature, and then to 300 K in a few ps. VASP, in r²SCAN at one k-point, without spin, then relaxed each glass's atoms and volume at 0 K. So fast a quench leaves more disorder than a real glass has, and the composition may really crystallise or unmix.", "cell": "Number 1 of 6. One cell's values scatter about the glass's.", "atoms_in_the_cell": {"Ni": 70, "Si": 30}, "structure": {"method": "A learned potential's quench, relaxed in r²SCAN by VASP.", "cubic_cell_side_angstrom": 10.284, "positions_angstrom": {"Ni": [[3.31, 3.71, 7.15], [4.16, 1.42, 0.77], [6.75, 2.02, 5.6], [9.32, 1.92, 5.4], [5.58, 6.51, 8.93], [3.67, 0.02, 9.01], [5.43, 2.54, 7.73], [3.02, 7.33, 5.04], [7.78, 8.56, 0.53], [1.75, 7.51, 9.92], [1.43, 9.26, 1.36], [5.81, 7.45, 1.13], [1.47, 5.42, 3.68], [9.73, 0.3, 7.33], [9.75, 8.01, 8.76], [5.81, 0.12, 7.14], [9.48, 2.89, 3.02], [3.65, 4.55, 4.59], [2.87, 7.39, 2.49], [7.93, 6.22, 9.87], [5.72, 3.28, 3.76], [3.89, 6.01, 7.14], [9.16, 5.95, 7.61], [9.6, 1.42, 9.4], [1.68, 9.19, 3.95], [5.05, 8.25, 3.41], [2.83, 9.06, 6.9], [4.92, 3.71, 1.51], [0.93, 4.47, 7.74], [6.99, 5.64, 4.17], [9.4, 4.88, 1.04], [3.43, 1.12, 6.87], [1.49, 1.8, 8.17], [9.85, 7.37, 0.97], [5.17, 8.09, 7.01], [2.14, 1.18, 2.27], [7.88, 9.92, 8.74], [9.55, 9.59, 4.89], [1.29, 9.66, 8.85], [6.85, 6.35, 6.68], [1.52, 2.81, 3.96], [9.39, 5.39, 3.34], [1.27, 0.59, 5.78], [1.45, 5.67, 1.11], [3.19, 0.9, 4.45], [8.63, 8.17, 6.55], [5.16, 5.86, 2.78], [3.84, 6.17, 0.48], [6.64, 2.92, 10.15], [5.66, 8.92, 9.39], [0.63, 3.37, 9.95], [10.27, 4.28, 5.39], [7.8, 0.71, 0.78], [6.73, 8.81, 5.09], [8.07, 4.02, 6.57], [7.67, 1.89, 7.91], [10.23, 1.21, 1.41], [9.44, 9.42, 2.41], [7.34, 4.14, 2.11], [0.4, 7.1, 5.21], [8.57, 7.64, 3.8], [5.63, 4.4, 6.04], [4.58, 4.29, 9.29], [5.55, 0.52, 3.78], [7.94, 0.98, 3.48], [1.55, 6.94, 7.57], [2.77, 3.44, 0.62], [5.66, 9.94, 1.34], [8.7, 3.99, 9.06], [3.71, 8.66, 0.57]], "Si": [[8.74, 2.78, 0.78], [3.2, 5.04, 2.38], [6.27, 1.89, 2.0], [6.62, 4.51, 8.23], [0.6, 7.45, 2.93], [3.6, 7.84, 8.67], [6.06, 5.29, 0.5], [0.25, 0.86, 3.64], [9.76, 9.62, 0.07], [7.85, 0.16, 6.17], [3.66, 2.59, 3.01], [7.81, 6.52, 1.96], [4.56, 2.45, 5.53], [7.36, 7.81, 8.36], [9.75, 2.72, 7.5], [2.52, 5.21, 9.17], [5.13, 6.54, 5.13], [8.72, 6.06, 5.46], [1.61, 2.77, 6.13], [4.42, 9.46, 5.35], [7.92, 3.55, 4.39], [1.97, 5.42, 5.9], [0.6, 8.81, 6.67], [0.91, 3.71, 1.97], [1.8, 1.06, 0.04], [3.6, 2.29, 8.99], [3.57, 9.75, 2.57], [0.06, 5.86, 9.5], [5.96, 0.86, 9.4], [7.17, 9.16, 2.81]]}}, "density": {"method": "The volume that VASP's r²SCAN gave after the learned potential's quench.", "known_error": "Against 31 measured amorphous metals it was 3% high on average, and its root-mean-square error in a change was 9%.", "g_per_cm3": 7.56}, "resistivity": {"method": "Calculated by the Kubo–Greenwood formula, in r²SCAN without spin, by our plane-wave PAW DFT code, at 500 eV on a shifted 3×3×3 mesh. The formula's delta function is broadened to a half-width of 0.1 eV at 1/e of its height. The conductivity is averaged over the axes. The structure is VASP's relaxed one, with no thermal motion, so the temperature enters only by the Fermi function. Spin–orbit coupling, localisation beyond the cell, and a real sample's impurities, voids and surfaces are left out.", "known_error": "It narrowly missed our bar on 93 measured amorphous metals with under 40% of Mn, Fe and Co. It was about 10% low on average, and the root-mean-square error of the logarithm was 26% (32% among films), against 53% for one constant. By a split made afterwards, the 71 that are based on transition metals give 21% against 28%, with 83% of clearly different pairs in the right order, where our bar is 85%. All ten that measure over 300 µΩ cm came out at 0.4 to 0.7 of that. Only one of the 93 held nitrogen, and none was a boride or phosphide of an early transition metal.", "at_300_k_microohm_cm": 113.0, "at_other_broadenings_microohm_cm": {"0.05 eV": 125.0, "0.2 eV": 120.0, "0.4 eV": 137.0}, "notes_on_the_results": {"cautions": ["Among the checked alloys that were calculated at 100 to 200 µΩ cm, one constant did as well as this method (22%), so a small difference from another such alloy may not be real."]}}, "density_of_states": {"method": "Our sums over the same levels, in r²SCAN without spin, by our plane-wave PAW DFT code, each broadened by exp(−x²/s²) with s = 0.15 eV, and counting both spins.", "known_error": "It wasn't checked against measurements. A measured Sommerfeld coefficient is larger than the bare one, by the electrons' coupling to vibrations and spins.", "at_the_fermi_level_per_ev_and_atom": 0.58}, "run_times": ["r²SCAN ground state and Kubo–Greenwood sums in our DFT code (100 atoms): 162 s on 16 vCPUs (AMD EPYC)."]}